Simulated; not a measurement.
{"formula": "GaCr3N2", "space_group": "Cmcm", "property": "orbital make-up of the electronic states", "method": {"name": "r²SCAN, with Löwdin's projections of the states", "program": "our DFT code", "known_error": "In our tests on 61 crystals, our DFT code and VASP agreed within 0.05 eV on a centre and 1 point on a share nine times in ten, but another choice of orbitals often changes a share by 10 to 60% of itself, and typically moves a centre by 0.1 eV, or by 0.3 for an early metal's d and 0.7 for a metal's p."}, "notes": ["Our DFT code projects the states on free atoms' orbitals, made orthogonal by Löwdin's method, and our own script averages over energy, so counts and shares are approximate.", "A shell's centre is the mean energy of the middle 80% of its filled states, over all its element's atoms, and its marks are the means around their 10% and 90% points. Its count includes its share of the bonds, so a formally empty shell has one too.", "What a shell has below the lowest energy that is counted, as in the 2s bands of N, O and F, is left out, so its count can be short.", "Energies are from the Fermi level, and states are counted down to −12 eV, or −17 for Ga 4s. A shell may have gaps between its marks, so its centre is a mean and needn't be a level. Weight in a distant band can pull a mark far out, and the centre too.", "Densities of states are of both spins, and are converged to about 5%, except beside narrow peaks and in dips. Those at the Fermi level are averaged over about 0.1 eV, so beside a steep edge they take in its tail.", "The rest of the states lies in shells that aren't named, such as most elements' outer s, or in no orbital, as between the atoms. Most metals' empty p shells aren't projected on, so their neighbours' counts and shares take in part of that weight.", "The remaining notes are on the crystal's structure and ground state.", "r²SCAN can give a metal moments that are too large, or that the real one lacks, and can choose the wrong order."], "values": {"filled_shells": {"Ga 4s": {"electrons_per_atom": 1.1, "centre_eV": -7.13, "lower_mark_eV": -10.5, "upper_mark_eV": -3.3}, "Ga 4p": {"electrons_per_atom": 2.3, "centre_eV": -4.02, "lower_mark_eV": -8.6, "upper_mark_eV": -1.4}, "Cr 3d": {"electrons_per_atom": 4.6, "centre_eV": -3.17, "lower_mark_eV": -6.5, "upper_mark_eV": -1.2}, "N 2p": {"electrons_per_atom": 4.2, "centre_eV": -5.78, "lower_mark_eV": -7.6, "upper_mark_eV": -2.6}}, "states_at_the_fermi_level_per_eV_per_atom": 0.33, "mean_states_per_eV_per_atom_in_ranges_from_the_fermi_level": {"−1.5 to 0 eV": 0.33, "−0.3 to 0 eV": 0.22, "0 to 0.3 eV": 0.49, "0 to 1.5 eV": 0.59}, "shares_at_the_fermi_level_percent": {"Cr 3d": 81, "Ga 4p": 8, "N 2p": 6, "Ga 4s": 1, "the rest": 4}, "states_at_the_fermi_level_per_eV_per_atom_of_its_element": {"Ga 4s": 0.023, "Ga 4p": 0.16, "Cr 3d": 0.54, "N 2p": 0.059}}, "structure": {"cell": {"a": 2.966, "b": 4.883, "c": 17.837}, "sites": [["Ga", "4c", 0, 0.022, 0.25], ["Cr", "4a", 0, 0, 0], ["Cr", "8f", 0, 0.3095, 0.633], ["N", "8f", 0, 0.3426, 0.069]], "relaxed_in": "r²SCAN", "starting_structure": "a calculated one from the Open Quantum Materials Database"}, "ground_state": {"method": "r²SCAN", "program": "our DFT code", "energy_above_hull_meV_per_atom": 22, "magnetic_order": "antiferromagnetic"}, "notes_on_the_results": {"notes": ["Within 1.5 eV of the Fermi level the density of states, per eV and atom and averaged over about 0.1 eV, is highest (1.17) at the upper end of that range. Within 1.5 eV of the Fermi level it is lowest (0.089) at −0.60 eV.", "The remaining notes are on the crystal's structure and ground state.", "The crystal's relaxation began in space group P6_3/mmc with 12 atoms in the primitive cell, and didn't keep that symmetry."]}, "run_times": {"this_property": ["Our DFT code, r²SCAN single point with density of states (24 atoms, 252 k-points, 1,232-point k-mesh for the density of states, spin-polarised): 2.6 min on 16 vCPUs (Intel Xeon)."]}}